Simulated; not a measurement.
{"formula": "CaSc5Bi6", "space_group": "C2/m", "property": "plasma frequency and Fermi velocity", "method": {"name": "r²SCAN+rVV10", "program": "The DFT code and BoltzTraP2 26.3.1", "known_error": "In our tests on 28 metals, its plasma frequencies missed the measured ones by 13% in the median and were mostly too high, most of all in the magnets Fe and FeSn, at 1.7 and 2.6 times the measured."}, "notes": ["BoltzTraP2 interpolated the bands from 183 irreducible k-points. The sums over the Fermi surface are at 300 K, without spin–orbit coupling. The plasma frequency is Drude's, unscreened. All electrons are taken to have one mean free path λ, which isn't calculated. Correlations that make electrons heavier are left out."], "values": {"plasma_frequency_eV": 2.86, "rms_fermi_velocity_1e5_m_per_s": 6.7, "resistivity_times_mean_free_path_1e-16_ohm_m2": 42.0, "lowest_plasma_frequency_eV": 2.85, "highest_plasma_frequency_eV": 2.89, "resistivity_times_mean_free_path_along_best_axis_1e-16_ohm_m2": 41.6, "resistivity_times_mean_free_path_along_worst_axis_1e-16_ohm_m2": 42.4}, "structure": {"cell": {"a": 7.416, "b": 12.837, "c": 7.414, "beta": 109.47}, "sites": [["Ca", "2a", 0, 0, 0], ["Sc", "2d", 0, 0.5, 0.5], ["Sc", "4g", 0, 0.3315, 0], ["Sc", "4h", 0, 0.1614, 0.5], ["Bi", "4i", 0.261, 0, 0.7468], ["Bi", "8j", 0.241, 0.3275, 0.7422]], "relaxed_in": "r²SCAN+rVV10", "starting_structure": "a calculated one from the Alexandria database"}, "ground_state": {"method": "r²SCAN+rVV10", "program": "dft", "energy_above_hull_meV_per_atom": 20, "magnetic_order": "none"}, "notes_on_the_results": {"notes": ["The plasma frequency is 2.89 eV at 14° from a, 2.86 along b and 2.85 at 14° from the normal to the ab plane, with a root mean square of 2.86. On their own k-mesh, these sums have 0.19 states per eV and atom at the Fermi level.", "The resistivity times λ is 41.6 × 10⁻¹⁶ Ω m² at 5° from [10−1], 41.8 along b and 42.4 at 5° from [101], with a harmonic mean of 42.0."]}, "run_times": {"this_property": ["r²SCAN+rVV10 single point with band energies, 3 runs (12 atoms, 135 k-points): from 17 s (bands at 77 k-points) to 40 s (bands at 320 k-points) on 16 vCPUs (AMD EPYC), summing to 80 s.", "BoltzTraP2, band interpolation and Boltzmann transport, 2 runs (12 atoms, 4 bands): 5 s (183 irreducible k-points) and 7 s (77 irreducible k-points) on 4 vCPUs (AMD EPYC).", "Together these used 22 vCPU-minutes."]}}